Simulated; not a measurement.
{"formula": "Pd3Ag4Au", "space_group": "Immm", "property": "plasma frequency and Fermi velocity", "method": {"name": "r²SCAN", "program": "The DFT code and BoltzTraP2 26.3.1", "known_error": "In our tests on 28 metals, its plasma frequencies missed the measured ones by 13% in the median and were mostly too high, most of all in the magnets Fe and FeSn, at 1.7 and 2.6 times the measured."}, "notes": ["BoltzTraP2 interpolated the bands from 1728 irreducible k-points. The sums over the Fermi surface are at 300 K, without spin–orbit coupling. The plasma frequency is Drude's, unscreened. All electrons are taken to have one mean free path λ, which isn't calculated. Correlations that make electrons heavier are left out."], "values": {"plasma_frequency_eV": 6.14, "rms_fermi_velocity_1e5_m_per_s": 8.81, "resistivity_times_mean_free_path_1e-16_ohm_m2": 12.0, "lowest_plasma_frequency_eV": 5.92, "highest_plasma_frequency_eV": 6.35, "resistivity_times_mean_free_path_along_best_axis_1e-16_ohm_m2": 10.5, "resistivity_times_mean_free_path_along_worst_axis_1e-16_ohm_m2": 14.0}, "structure": {"cell": {"a": 3.042, "b": 4.647, "c": 18.594}, "sites": [["Pd", "2a", 0, 0, 0], ["Pd", "4i", 0, 0, 0.2487], ["Ag", "4j", 0.5, 0, 0.1254], ["Ag", "4j", 0.5, 0, 0.372], ["Au", "2c", 0.5, 0.5, 0]], "relaxed_in": "r²SCAN", "starting_structure": "a calculated one from the Alexandria database"}, "ground_state": {"method": "r²SCAN", "program": "dft", "energy_above_hull_meV_per_atom": 46, "magnetic_order": "none"}, "notes_on_the_results": {"notes": ["The plasma frequency is 6.35 eV along a, 6.14 along b and 5.92 along c, with a root mean square of 6.14. On their own k-mesh, these sums have 0.31 states per eV and atom at the Fermi level.", "The resistivity times λ is 10.5 × 10⁻¹⁶ Ω m² along a, 11.9 along b and 14.0 along c, with a harmonic mean of 12.0."]}, "run_times": {"this_property": ["r²SCAN single point with band energies (8 atoms, 400 k-points, bands at 120 k-points): 28 s on 4 vCPUs (AMD EPYC).", "r²SCAN single point with band energies, 7 runs (8 atoms, 400 k-points): from 14 s (bands at 278 k-points) to 22 s (bands at 864 k-points) on 16 vCPUs (AMD EPYC), summing to 2.1 min.", "BoltzTraP2, band interpolation and Boltzmann transport, 4 runs (8 atoms, 9 bands): from 13 s (120 irreducible k-points) to 30 s (1,728 irreducible k-points) on 4 vCPUs (AMD EPYC), summing to 79 s.", "Together these used 40 vCPU-minutes."]}}